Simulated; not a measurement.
{"formula": "CaYRh2In4", "space_group": "Amm2", "property": "relaxed structure and formation energy", "method": {"name": "r²SCAN", "program": "dft", "known_error": "On alloys and other crystals with few anions or none in our tests, it missed measured formation enthalpies by 0.05 eV per atom and volumes by 1.5% on average. Its competing phases and elements may have used one too. Put on one zero, their energies agreed within 0.13 meV per atom in nine of ten, but about one magnetic run in fifty ended in another state."}, "notes": ["A learned potential took the relaxation's first steps, and DFT finished it. No distortion of lower symmetry was looked for, except any that an order of spins or orbitals brings, so the crystal may be unstable against one.", "The hull is built from a list of measured and predicted phases of these elements, in the same method. Most of those were relaxed by a learned potential and then loosely by DFT, which in a few left the potential's cell as it was.", "In our tests the cohesive energies of 22 transition metals missed by 0.4 eV per atom on average, and a compound carries its elements' errors in proportion.", "The states at the Fermi level are averaged over about 0.1 eV.", "A label such as Rh1 counts that element's sites, in the structure's order.", "Our list of phases has no other structure of this formula, so none was compared."], "structure": {"cell": {"a": 7.898, "b": 4.35, "c": 10.176}, "sites": [["Ca", "2a", 0, 0, 0], ["Y", "2b", 0.5, 0, 0.1321], ["Rh", "2a", 0, 0, 0.2812], ["Rh", "2b", 0.5, 0, 0.8489], ["In", "4c", 0.1978, 0, 0.7125], ["In", "4c", 0.3006, 0, 0.4194]], "relaxed_in": "r²SCAN", "before_relaxation": {"source": "a calculated one from the Open Quantum Materials Database", "space_group": "Amm2", "cell": {"a": 7.929, "b": 4.395, "c": 10.25}, "sites": [["Ca", "2a", 0, 0, 0], ["Y", "2b", 0.5, 0, 0.1327], ["Rh", "2a", 0, 0, 0.2816], ["Rh", "2b", 0.5, 0, 0.8508], ["In", "4c", 0.1984, 0, 0.712], ["In", "4c", 0.3006, 0, 0.4213]]}}, "values": {"formation_energy_eV_per_atom": -0.675, "energy_above_hull_meV_per_atom": 4, "cohesive_energy_eV_per_atom": 4.01, "band_gap_eV": 0.0, "states_at_fermi_level_per_eV_per_atom": 0.48, "unenhanced_sommerfeld_coefficient_mJ_per_K2_per_mol_of_atoms": 1.13, "density_g_per_cm3": 7.54, "volume_Å3_per_atom": 21.85, "magnetic_order": "none", "dimensions_of_bonding": 3, "is_polar": true, "nearest_neighbours_Å": {"Rh–In": 2.76, "Ca–Rh": 2.86, "Y–Rh": 2.88}, "neighbours": {"Ca": "3 Rh (1 at 2.86 and 2 at 3.11 Å) and 10 In (6 at 3.32 and 4 at 3.44 Å)", "Y": "3 Rh (1 at 2.88 and 2 at 3.10 Å) and 10 In (2 at 3.32, 4 at 3.33 and 4 at 3.45 Å)", "Rh1": "6 In (2 at 2.76 and 4 at 2.77 Å) and 3 Ca (1 at 2.86 and 2 at 3.11 Å)", "Rh2": "6 In (2 at 2.76 and 4 at 2.78 Å) and 3 Y (1 at 2.88 and 2 at 3.10 Å)", "In1": "3 Rh (1 at 2.76 and 2 at 2.77 Å), 4 In (1 at 3.09 and 3 at 3.13 Å), 3 Ca (1 at 3.32 and 2 at 3.44 Å) and 2 Y at 3.33 Å", "In2": "3 Rh (1 at 2.76 and 2 at 2.78 Å), 4 In (1 at 3.09, 2 at 3.13 and 1 at 3.15 Å), 3 Y (1 at 3.32 and 2 at 3.45 Å) and 2 Ca at 3.32 Å"}, "lowest_mixture_of_other_formulas": [{"formula": "CaRhIn2", "space_group": "Pnma", "share_of_atoms": 0.5, "formation_energy_eV_per_atom": -0.633, "structure_is_from": "the Materials Project"}, {"formula": "YRhIn2", "space_group": "Cmcm", "share_of_atoms": 0.5, "formation_energy_eV_per_atom": -0.726, "structure_is_by_analogy": true}], "energy_above_that_mixture_meV_per_atom": 4}, "notes_on_the_results": {"notes": ["The formation energy is relative to fcc Ca, hcp Y (ferromagnetic in r²SCAN, unlike the real metal; the moments lower that metal by about 40 meV per Y atom), fcc Rh and tetragonal In.", "No lower state came from starting with parallel or opposed spins."]}, "run_times": {"relaxation_and_ground_state": ["The learned potential PET-MAD, first guess at the structure, which DFT may not use (8 atoms): 19 s on 4 vCPUs (Intel Xeon).", "r²SCAN single point, 8 runs (8 atoms): from 17 s (240 k-points, light settings) to 36 s (240 k-points, spin-polarised, light settings) on 4 vCPUs, summing to 3.8 min.", "r²SCAN single point, 4 runs (16 atoms, spin-polarised, light settings): from 16 s to 32 s (both of those: 128 k-points) on 16 vCPUs (AMD EPYC), summing to 90 s.", "r²SCAN relaxation, 2 runs (8 atoms): 10 s (240 k-points, 7 steps) and 26 s (540 k-points, 6 steps) on 16 vCPUs (AMD EPYC).", "r²SCAN single point with band energies (8 atoms, 240 k-points, bands at 244 k-points): 22 s on 16 vCPUs (AMD EPYC).", "Together these used 56 vCPU-minutes."]}}